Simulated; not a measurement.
{"formula": "Ba4CaSb3O12", "space_group": "Im-3m", "property": "orbital make-up of the electronic states", "method": {"name": "r²SCAN, with Löwdin's projections of the states", "program": "our DFT code", "known_error": "In our tests on 61 crystals, our DFT code and VASP agreed within 0.05 eV on a centre and 1 point on a share nine times in ten, but another choice of orbitals often changes a share by 10 to 60% of itself, and typically moves a centre by 0.1 eV, or by 0.3 for an early metal's d and 0.7 for a metal's p."}, "notes": ["Our DFT code projects the states on free atoms' orbitals, made orthogonal by Löwdin's method, and our own script averages over energy, so counts and shares are approximate.", "A shell's centre is the mean energy of the middle 80% of its filled states, over all its element's atoms, and its marks are the means around their 10% and 90% points. Its count includes its share of the bonds, so a formally empty shell has one too.", "What a shell has below the lowest energy that is counted, as in the 2s bands of N, O and F, is left out, so its count can be short.", "Energies are from the Fermi level, and states are counted down to −12 eV, or −17 for Ba 5p and Sb 5s. A shell may have gaps between its marks, so its centre is a mean and needn't be a level. Weight in a distant band can pull a mark far out, and the centre too.", "Densities of states are of both spins, and are converged to about 5%, except beside narrow peaks and in dips. Those at the Fermi level are averaged over about 0.1 eV, so beside a steep edge they take in its tail.", "The rest of the states lies in shells that aren't named, such as most elements' outer s, or in no orbital, as between the atoms. Most metals' empty p shells aren't projected on, so their neighbours' counts and shares take in part of that weight.", "The empty d shells of Ba and Ca are projected on for the shares, and not for the counts.", "The d shells of Ba and Ca are wide enough to take in part of the neighbours' states, so their weight at the Fermi level can be too high.", "These states are calculated without spin–orbit coupling, which would split Ba 5p and Sb 5p."], "caution": "The crystal's structure or ground state is in some doubt; see the notes after the results.", "structure": {"cell": {"a": 8.396}, "sites": [["Ba", "8c", 0.25, 0.25, 0.25], ["Ca", "2a", 0, 0, 0], ["Sb", "6b", 0, 0.5, 0.5], ["O", "12d", 0.25, 0, 0.5], ["O", "12e", 0.2679, 0, 0]], "relaxed_in": "r²SCAN", "starting_structure": "a calculated one from the Alexandria database"}, "values": {"filled_shells": {"Ba 5p": {"electrons_per_atom": 5.9, "centre_eV": -13.88, "lower_mark_eV": -14.1, "upper_mark_eV": -13.3}, "Sb 5s": {"electrons_per_atom": 0.9, "centre_eV": -10.0, "lower_mark_eV": -12.1, "upper_mark_eV": -1.7}, "Sb 5p": {"electrons_per_atom": 1.1, "centre_eV": -7.46, "lower_mark_eV": -9.5, "upper_mark_eV": -5.5}, "O 2p": {"electrons_per_atom": 5.1, "centre_eV": -5.06, "lower_mark_eV": -7.8, "upper_mark_eV": -3.8}}, "states_at_the_fermi_level_per_eV_per_atom": 0.1, "mean_states_per_eV_per_atom_in_ranges_from_the_fermi_level": {"−1.5 to 0 eV": 0.033, "−0.3 to 0 eV": 0.078, "0 to 0.3 eV": 0.15, "0 to 1.5 eV": 0.1}, "shares_at_the_fermi_level_percent": {"O 2p": 43, "Sb 5s": 37, "Sb 5p": 5, "Ca 3d": 2, "Ba 5d": 1, "the rest": 13}, "states_at_the_fermi_level_per_eV_per_atom_of_its_element": {"Ba 5d": 0.003, "Ca 3d": 0.04, "Sb 5s": 0.25, "Sb 5p": 0.036, "O 2p": 0.072}}, "ground_state": {"method": "r²SCAN", "program": "our DFT code", "energy_above_hull_meV_per_atom": 45, "magnetic_order": "none"}, "notes_on_the_results": {"notes": ["Within 1.5 eV of the Fermi level the density of states, per eV and atom and averaged over about 0.1 eV, is highest (0.17) at +0.50 eV. It stays above half of that from −0.13 to +0.83 eV. Unaveraged, it is under 0.002, as in a gap or a very light band, from about −3.38 to −1.28 eV.", "The remaining notes are on the crystal's structure and ground state.", "The ground state's Fermi level lies about 1.3 eV above a gap of about 2.1 eV, with 1 electron between them for every 20 atoms.", "By the formula's charges, its Sb has a partly filled s shell, so in the real crystal those ions may split into two valences and open a gap. In our tests BaBiO₃, SrBiO₃ and BiO₂ were metals with one Bi site, but had gaps in lower forms with two."]}, "run_times": {"this_property": ["Our DFT code, r²SCAN single point with density of states, 2 runs (20 atoms, 6×6×6 k-mesh, 11×11×11 k-mesh for the density of states): 13 to 18 s each on 16 vCPUs (AMD EPYC).", "Of these, the runs added for the analysis of the shells (methods run: r²SCAN) used 3.5 vCPU-minutes.", "Of these, the runs added for the analysis of the Fermi level (methods run: r²SCAN) used 4.8 vCPU-minutes.", "A calculation may also rest on runs that weren't added for it."]}}